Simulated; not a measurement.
{"formula": "ZnSnAsP", "space_group": "I2_12_12_1", "property": "point defect", "of": {"defect": "O on P's site"}, "method": {"name": "r²SCAN supercell at one k-point, searched from several starting structures in PBEsol, corrected for its size, and set against HSE06's band edges", "program": "VASP 6.6.1, with our DFT code for the band edges and the permittivity, and pydefect 0.10.1 for the correction", "known_error": "Twenty donors' levels were 0.15 eV from measured ones on average, but the seven deeper than 0.1 eV were 0.4 off and the worst 1.4; formation energies were 0.5 eV off for Schottky and Frenkel pairs, nearly all in halides, and a like calculation of neutral oxygen vacancies was 0.8 eV off."}, "notes": ["Charges from +1 to −3 were calculated, in a supercell of 48 atoms whose images lie 10.8 Å apart. There, at one mean-value k-point, away from Γ, VASP relaxed 20 defect structures with PBEsol, and then, with r²SCAN, the best at each charge that the defect held. A relaxation stops, often at its first step in the second functional, once it is predicted to gain under 4 meV more in the first or 8 meV in the second, and that gain is counted. One that runs out of steps may have up to 50 meV left. The size correction (after Kumagai and Oba) uses a static permittivity of 14.1 to 14.3 by axis.", "O₂ is taken as no richer than at 1000 K and 1 bar, and all else is at 0 K.", "Only the nearest neighbours are listed, so longer bonds may be left out."], "caution": "Some of these results are doubtful; see the notes after them.", "structure": {"cell": {"a": 5.737, "b": 5.766, "c": 11.557}, "sites": [["Zn", "4c", 0, 0.25, 0.1164], ["Sn", "4c", 0, 0.25, 0.6236], ["As", "4a", 0.779, 0, 0.25], ["P", "4b", 0.25, 0.0169, 0]], "relaxed_in": "r²SCAN", "starting_structure": "a calculated one, made by putting other elements into a structure from the Materials Project or the Crystallography Open Database and relaxing it with the learned potential PET-OMat"}, "values": {"host_band_gap_eV": 1.14, "stable_charges": [1, -1], "transition_levels": [{"charges": "+1/-1", "above_valence_band_eV": 0.66, "below_conduction_band_eV": 0.47}], "formation_energy_with_fermi_level_at_valence_band_top_eV": {"+1": 1.45, "0": 2.3, "-1": 2.78, "-2": 4.27, "-3": 5.92}, "formation_energy_with_fermi_level_in_mid_gap_eV": 2.02, "growth_for_these_energies": {"favours_the_defect": "most", "chemical_potentials_from_elements_at_0_K_eV": {"O": -3.29, "P": -0.48}, "in_equilibrium_with": ["the phases into which the crystal would decompose, in its place", "elemental Sn", "solid ZnSnP₂ from the Materials Project", "solid Zn₃P₂ from the Materials Project", "solid Zn₃(PO₄)₂ from the Materials Project"]}, "capture_of_a_carrier": {"charge_before": 0, "captures": "electron", "zero_phonon_line_eV": 0.66, "relaxation_energy_eV": 0.69, "mean_phonon_energy_meV": 14, "huang_rhys_factor": 48.1, "classical_barrier_to_nonradiative_capture_eV": 0.0, "emission_peak_if_radiative_eV": null, "emission_width_at_300_K_eV": null}}, "ground_state": {"method": "r²SCAN", "program": "our DFT code", "energy_above_hull_meV_per_atom": 5, "magnetic_order": "none"}, "notes_on_the_results": {"notes": ["Aligned by the mean electrostatic potential, HSE06's valence-band top lies 0.22 eV below r²SCAN's, and its conduction-band bottom 0.16 eV above r²SCAN's, whose gap is 0.75 eV with the supercell's settings. These values leave out spin–orbit coupling, which narrows the ground state's gap by 0.06 eV. Unless it is said below, a deep level stays put while those edges move, so its depth changes by that edge's shift.", "The level (+1/−1) takes more than one electron at once (negative U), and there the charge 0 lies 0.18 eV higher.", "At a charge of +1, it has 2 Sn at 2.13 Å and 1 Zn at 2.15 Å, where P had 2 Zn at 2.38 Å and 2 Sn at 2.54 Å (of which 1 Zn is now 3.46 Å away), and lies 0.6 Å off the site. At a charge of −1, it has 2 Zn at 2.01 to 2.05 Å and 1 Sn at 2.05 Å, where P had 2 Zn at 2.38 Å and 2 Sn at 2.54 Å (of which 1 Sn is now 2.99 Å away), and lies 0.8 Å off the site.", "These energies put the crystal 5 meV per atom above its competing phases of other formulas, which is within the functional's error, so it is taken as level with them, which narrows the chemical potentials' range or fixes them.", "At a charge of 0 the defect can capture an electron from the conduction-band bottom, which frees 0.66 eV. The atoms then move, by 7.3 amu^½ Å in mass-weighted distance, and give 0.69 eV to phonons, which is more than that, so it gives off no light. By the forces that set off that motion, the phonons' mean energy is 14 meV, and so the Huang–Rhys factor is 48. The two states' parabolas cross 0.00 eV up, which is the classical barrier to capture without light. Any error in HSE06's gap passes into these energies. This capture is at the level (0/−1), 0.48 eV above the valence-band top and 0.66 eV below the conduction-band bottom. That isn't among the levels above, since the state at a charge of 0 misses being stable by 0.18 eV where it comes nearest. In that state, with one unpaired electron and 50% of the atoms' spin on one Sn, one O and one As, it has 1 Zn at 2.05 Å and 2 Sn at 2.10 to 2.25 Å, where P had 2 Zn at 2.38 Å and 2 Sn at 2.54 Å (of which 1 Zn is now 3.04 Å away), and lies 0.5 Å off the site. Stiff modes rule the phonons' mean energy, so the Huang–Rhys factor is a lower bound. In our tests in GaN, this method's emission peaks were 0.15 to 0.9 eV too low.", "Not every starting structure settled in the search for a distortion that traps an electron at a charge of +1, so a lower state at a charge of 0 may have been missed.", "The remaining notes are on the crystal's structure and ground state.", "At its size, the gap in r²SCAN is typically 20 to 40% too narrow, by our tests, and can be under half the real one."]}, "run_times": {"this_property": ["Our DFT code, r²SCAN single point (8 atoms, 48 k-points): 7 s on 4 vCPUs (AMD EPYC).", "Our DFT code, HSE06 single point with band energies (8 atoms, 75 k-points, bands at 1 k-point): 56 s on 16 vCPUs (AMD EPYC).", "Our DFT code, r²SCAN single point with band energies (8 atoms, 5×5×5 k-mesh, bands at 4 k-points): 12 s on 4 vCPUs (AMD EPYC).", "Our DFT code, r²SCAN DFPT Γ-point phonons, permittivity and Born charges with their ground state (8 atoms, 200 k-points, further k-points of its own for the field's response): 6.9 min on 16 vCPUs (AMD EPYC).", "pydefect, finite-size charge corrections, 22 runs: 2 to 7 s each on 4 vCPUs, summing to 65 s.", "Its runs, timed or not, include those on the perfect crystal, and any on an element, but not those behind its hull of competing phases."]}}